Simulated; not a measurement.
{"subject": "A step of wet etching: the Si–O bond of Si(OSiH₃)(OH)₂–OSiH₃, attacked in water by F⁻, with 6 further water molecules", "context": "The cluster is a free molecule that stands for one site of SiO₂, with no lattice to hold it. The etchant is met in ammonium fluoride and buffered HF. Clusters and etchants are crossed systematically, so this needn't be a workable etch, and one step's rate isn't a film's etch rate.", "cluster_smiles": "O[Si:1](O)(O[SiH3])[O:2][SiH3]", "etchant_smiles": "[F-:3]", "numbered_atoms": "1 is the centre, 2 leaves it, and 3 or an atom like it attacks. Protons on N, O, S and halogens are free to move, so the names are of the starting forms.", "total_charge": -1, "method": {"search": "A learned potential (OrbMol-v2), with a correction for the solvent that we fitted to DFT, searched at random for the complexes, intermediates and saddles, with protons passing directly or by way of the other molecules. It kept only paths on which the named etchant breaks the named bond, though a water may bind the centre too, and which leave the cluster's other bonds whole. So an attack by another of the molecules, on another bond or on a capping group may be faster. Most of that search ran on a quicker network that we taught to copy the potential, which then refined the lowest. All structures are closed shells, so no path by way of radicals, or of the solid's own electrons and holes, was searched.", "structures_and_vibrations": "B3LYP-D4 in PySCF, in a C-PCM continuum of water with SMD's radii (but at least 2 Å for metals), then converged the lowest candidates, followed each saddle downhill to both its ends by relaxations in short steps, and gave the vibrations, by differences of its forces. Its basis is def2-SVP on H to F, and def2-TZVP on heavier atoms without the main groups' f functions, with diffuse functions on N, chalcogens and halogens. Every structure, vibration and energy here is from DFT or beyond. ", "energies": "Final energies are single points by PySCF, in the def2-TZVPD basis with density fitting, in SMD's continuum of water at 25 °C, with SMD18's radii for Br and I and at least 2 Å for each metal. Elements past Kr have def2's scalar-relativistic core potentials, and there is no other relativity, no spin–orbit coupling and no counterpoise correction. The second continuum is C-PCM, with 1.2 times the van der Waals radii (1.32 Å for H, and at least 2.4 Å for metals) and no surface tensions. The values in a vacuum are on the same structures. There most ions with two or more negative charges don't bind their last electrons, which only the basis holds in. CCSD(T) is a composite estimate of its basis limit in a vacuum, with ωB97M-V's solvation energy added: Hartree–Fock in quadruple zeta, MP2's correlation extrapolated from triple and quadruple zeta (both by PySCF), and Psi4's DLPNO-CCSD(T) less its local MP2 in triple zeta, with its normal cut-offs, but for a tight one on pairs and looser ones on triples. The bases are jun-cc-pV(n+d)Z for H, B to F and Al to Cl, cc-pwCVnZ for the d block, and aug-cc-pwCVnZ less its highest diffuse shell for the heavier p block, with core potentials from Cu on. The d block's outer cores and the heavier p block's d shells are correlated, and other cores are frozen. On 14 small reactions of ours, the local approximation was 0.014 eV (0.6% of their mean size) from canonical CCSD(T) on average, and at most 0.04 eV (3%), and bound every complex a little too weakly.", "charges_and_bond_orders": "Charges, Wiberg's bond orders (both in intrinsic atomic orbitals) and frontier levels are ωB97M-V's in SMD. Atoms are numbered by their lines in that point's own structure, and angles are in degrees.", "free_energies": "A free energy adds to each method's energy the zero-point and thermal terms of a rigid rotor and harmonic oscillator, with Grimme's free-rotor entropy for soft modes, at 1 mol/L. Each state is the lowest arrangement that was found for it, with no symmetry number or entropy of conformers, so values are for one bond. Changes of conformer and of hydrogen bonds, the moves of protons away from an intermediate's centre or within the reactants' and products' complexes, and a metal's uptake of water are all taken to be fast.", "barriers_and_rates": "The barrier is the largest rise in free energy along the path, from the separate reactants, their complex, or any intermediate that is reached before that rise's top. B3LYP-D4, with estimated thermal terms, judges which minima off the path are so reached. But where such a minimum seemed deep enough to raise the barrier, and its way in lay within about 30 kJ/mol of that top, ωB97M-V at 25 °C settles it for all methods. Every method's barrier is along the path that is lowest by ωB97M-V, which needn't be its own lowest. Rates are Eyring's, with no tunnelling or recrossing. The continuum is that of pure water at 25 °C at every temperature, which is a rough stand-in for a hot or concentrated bath, and its own entropy is counted in the energy. Bringing molecules together costs a gas's entropy here, so a barrier from the separate reactants probably grows too fast with temperature, by roughly 15 kJ/mol in 100 K, and these rates give no reliable activation energy."}, "known_errors": "These calculations missed their check against measurements, in every method. On 31 measured rates of molecules in water, ωB97M-V's barriers are 13 kJ/mol (17%) off on average, which is over a hundredfold in rate. It orders 49 of 53 clearly different pairs of molecules' rates rightly, but its differences are about as far off as the measured ones are large. Against 19 etch rates of Si, Ge and their compounds, each taken as one site's barrier, it's 27 kJ/mol (30%) off, and orders only 16 of 21 clear pairs rightly, so it doesn't predict selectivities. Its 22 activation energies are 30 kJ/mol (51%) too low on average. No molecule tested an oxidation, fluoride's attack on Si, or any bond of Si or Ge but Si–O, and nothing tested HfO₂, ZrO₂, a low-k film or any III–V compound but AlN. For Si–O bonds, ωB97M-V's barriers are 13 kJ/mol (19%) too high on average for four methylsiloxanes with H₃O⁺ and OH⁻, but 30 (30%) too low against six etch rates of silica. In our own tests, three new searches in place of the one, with an earlier and less thorough way of following them up, moved 102 barriers by 4 kJ/mol (6%) on average, 13 of them by over 10, and by at most 26. Converging and vibrating the structures again in a triple-zeta basis on every atom moved 21 smaller cases' barriers by 1.2 kJ/mol (1.4%) on average, and by at most 4. The forces leave out the grid's response. Adding it, on a finer grid, moved 34 structures' free energies by 0.3 kJ/mol on average (0.4% of a typical barrier), and by at most 3.", "separate_reactants": {"about": "The zero of every level is the cluster alone at 1 mol/L, and the etchant together with its waters at 1 mol/L, each in the continuum. The etchant's waters are arranged as in a further search, for forms with fewer hydrogen bonds, whose softer vibrations lower the free energy. ", "cluster": {"centre": "Si2", "centre's_charge": 1.96, "centre's_neighbours": [{"atoms": "Si2–O6", "group": "O(Si), which leaves", "length_ang": 1.619, "bond_order": 0.73, "charge": -1.02, "hydrogen_bonds_accepted": 0}, {"atoms": "Si2–O1", "group": "OH", "length_ang": 1.633, "bond_order": 0.76, "charge": -0.91, "hydrogen_bonds_accepted": 0, "angle_from_the_leaving_atom": 105}, {"atoms": "Si2–O3", "group": "OH", "length_ang": 1.636, "bond_order": 0.75, "charge": -0.91, "hydrogen_bonds_accepted": 0, "angle_from_the_leaving_atom": 112}, {"atoms": "Si2–O4", "group": "O(Si)", "length_ang": 1.619, "bond_order": 0.72, "charge": -1.02, "hydrogen_bonds_accepted": 0, "angle_from_the_leaving_atom": 111}], "highest_filled_eV": -11.099, "lowest_empty_eV": 0.637, "imaginary_modes_counted_as_real_per_cm": ["16i"]}, "etchant_with_its_waters": {"molecules": "F⁻ + 6 H₂O", "highest_filled_eV": -11.14, "imaginary_modes_counted_as_real_per_cm": ["4i"]}}, "mechanism": "associative: the centre takes a new group, and the bond breaks afterwards", "lowest_path_found": [{"point": "the reactants' complex", "molecules": "Si₃H₈O₄ + F⁻ + 6 H₂O", "free_energy_at_25_C_kJ_per_mol": {"ωB97M-V": 25.8, "PBE0-D3(BJ)": 13.3, "r²SCAN-D4": 11.6, "LC-ωPBE-D3(BJ)": 28.7, "ωB97M-V in C-PCM": 12.7}, "energy_without_thermal_terms_by_ωB97M-V_kJ_per_mol": -68.1, "centre": "Si2", "centre's_charge": 1.93, "centre's_neighbours": [{"atoms": "Si2–O6", "group": "O(Si), which leaves", "length_ang": 1.624, "bond_order": 0.72, "charge": -1.02, "hydrogen_bonds_accepted": 0}, {"atoms": "Si2–O1", "group": "OH", "length_ang": 1.632, "bond_order": 0.76, "charge": -0.92, "hydrogen_bonds_accepted": 1, "angle_from_the_leaving_atom": 106}, {"atoms": "Si2–O3", "group": "OH", "length_ang": 1.626, "bond_order": 0.77, "charge": -0.92, "hydrogen_bonds_accepted": 1, "angle_from_the_leaving_atom": 107}, {"atoms": "Si2–O4", "group": "O(Si)", "length_ang": 1.627, "bond_order": 0.72, "charge": -1.01, "hydrogen_bonds_accepted": 0, "angle_from_the_leaving_atom": 110}]}, {"point": "saddle 1", "what": "Between the two ends of its descents, Si2–F8 forms.", "unstable_mode_per_cm": "137i", "that_mode_mostly_changes": ["Si2–F8"], "free_energy_at_25_C_kJ_per_mol": {"ωB97M-V": 43.7, "PBE0-D3(BJ)": 47.2, "r²SCAN-D4": 37.1, "LC-ωPBE-D3(BJ)": 55.0, "ωB97M-V in C-PCM": 36.5}, "energy_without_thermal_terms_by_ωB97M-V_kJ_per_mol": -52.1, "centre": "Si2", "centre's_charge": 1.89, "centre's_neighbours": [{"atoms": "Si2–O6", "group": "O(Si), which leaves", "length_ang": 1.671, "bond_order": 0.64, "charge": -1.03, "hydrogen_bonds_accepted": 0}, {"atoms": "Si2–O1", "group": "OH", "length_ang": 1.664, "bond_order": 0.7, "charge": -0.88, "hydrogen_bonds_accepted": 1, "angle_from_the_leaving_atom": 96}, {"atoms": "Si2–O3", "group": "OH", "length_ang": 1.643, "bond_order": 0.74, "charge": -0.9, "hydrogen_bonds_accepted": 1, "angle_from_the_leaving_atom": 98}, {"atoms": "Si2–O4", "group": "O(Si)", "length_ang": 1.64, "bond_order": 0.71, "charge": -1.01, "hydrogen_bonds_accepted": 0, "angle_from_the_leaving_atom": 100}, {"atoms": "Si2–F8", "group": "F", "length_ang": 2.193, "bond_order": 0.22, "charge": -0.65, "hydrogen_bonds_accepted": 2, "angle_from_the_leaving_atom": 176}]}, {"point": "intermediate 1", "what": "an adduct", "molecules": "Si₃H₈O₄F⁻ + 6 H₂O", "free_energy_at_25_C_kJ_per_mol": {"ωB97M-V": 33.2, "PBE0-D3(BJ)": 33.8, "r²SCAN-D4": 25.6, "LC-ωPBE-D3(BJ)": 43.7, "ωB97M-V in C-PCM": 18.1}, "energy_without_thermal_terms_by_ωB97M-V_kJ_per_mol": -72.3, "centre": "Si2", "centre's_charge": 1.89, "centre's_neighbours": [{"atoms": "Si2–O6", "group": "O(Si), which leaves", "length_ang": 1.777, "bond_order": 0.52, "charge": -1.02, "hydrogen_bonds_accepted": 1}, {"atoms": "Si2–O1", "group": "OH", "length_ang": 1.676, "bond_order": 0.69, "charge": -0.89, "hydrogen_bonds_accepted": 1, "angle_from_the_leaving_atom": 93}, {"atoms": "Si2–O3", "group": "OH", "length_ang": 1.69, "bond_order": 0.67, "charge": -0.88, "hydrogen_bonds_accepted": 1, "angle_from_the_leaving_atom": 91}, {"atoms": "Si2–O4", "group": "O(Si)", "length_ang": 1.677, "bond_order": 0.65, "charge": -1.01, "hydrogen_bonds_accepted": 0, "angle_from_the_leaving_atom": 90}, {"atoms": "Si2–F8", "group": "F", "length_ang": 1.726, "bond_order": 0.48, "charge": -0.65, "hydrogen_bonds_accepted": 0, "angle_from_the_leaving_atom": 178}]}, {"point": "saddle 2", "what": "Between the two ends of its descents, Si2–O6 breaks.", "unstable_mode_per_cm": "98i", "that_mode_mostly_changes": ["Si2–O6"], "free_energy_at_25_C_kJ_per_mol": {"ωB97M-V": 77.9, "PBE0-D3(BJ)": 72.7, "r²SCAN-D4": 63.7, "LC-ωPBE-D3(BJ)": 88.7, "ωB97M-V in C-PCM": 60.7}, "energy_without_thermal_terms_by_ωB97M-V_kJ_per_mol": -21.2, "centre": "Si2", "centre's_charge": 1.94, "centre's_neighbours": [{"atoms": "Si2–O6", "group": "O(Si), which leaves", "length_ang": 2.438, "bond_order": 0.18, "charge": -1.03, "hydrogen_bonds_accepted": 2}, {"atoms": "Si2–O1", "group": "OH", "length_ang": 1.636, "bond_order": 0.76, "charge": -0.89, "hydrogen_bonds_accepted": 1, "angle_from_the_leaving_atom": 83}, {"atoms": "Si2–O3", "group": "OH", "length_ang": 1.635, "bond_order": 0.76, "charge": -0.89, "hydrogen_bonds_accepted": 1, "angle_from_the_leaving_atom": 83}, {"atoms": "Si2–O4", "group": "O(Si)", "length_ang": 1.629, "bond_order": 0.71, "charge": -1.01, "hydrogen_bonds_accepted": 0, "angle_from_the_leaving_atom": 81}, {"atoms": "Si2–F8", "group": "F", "length_ang": 1.647, "bond_order": 0.56, "charge": -0.62, "hydrogen_bonds_accepted": 0, "angle_from_the_leaving_atom": 180}]}, {"point": "the products' complex", "molecules": "Si₂H₄O₃F⁻ + SiH₄O + 6 H₂O", "free_energy_at_25_C_kJ_per_mol": {"ωB97M-V": 38.6, "PBE0-D3(BJ)": 27.3, "r²SCAN-D4": 23.1, "LC-ωPBE-D3(BJ)": 45.8, "ωB97M-V in C-PCM": 28.0}, "energy_without_thermal_terms_by_ωB97M-V_kJ_per_mol": -50.5, "centre": "Si2", "centre's_charge": 1.94, "centre's_neighbours": [{"atoms": "Si2–O6", "group": "OH(Si), which leaves", "length_ang": 3.62, "bond_order": 0, "charge": -0.9, "hydrogen_bonds_accepted": 2}, {"atoms": "Si2–O1", "group": "OH", "length_ang": 1.638, "bond_order": 0.74, "charge": -0.93, "hydrogen_bonds_accepted": 1}, {"atoms": "Si2–O3", "group": "O", "length_ang": 1.584, "bond_order": 0.92, "charge": -1.03, "hydrogen_bonds_accepted": 3}, {"atoms": "Si2–O4", "group": "O(Si)", "length_ang": 1.631, "bond_order": 0.71, "charge": -1.02, "hydrogen_bonds_accepted": 0}, {"atoms": "Si2–F8", "group": "F", "length_ang": 1.627, "bond_order": 0.6, "charge": -0.6, "hydrogen_bonds_accepted": 0}]}], "barrier": {"at_25_C_kJ_per_mol": {"ωB97M-V": 77.9, "PBE0-D3(BJ)": 72.7, "r²SCAN-D4": 63.7, "LC-ωPBE-D3(BJ)": 88.7, "ωB97M-V in C-PCM": 60.7}, "range_over_the_methods_kJ_per_mol": 28.0, "that_range_as_percent_of_ωB97M-V's_barrier": 36, "by_ωB97M-V_it_runs": "from the separate reactants to saddle 2", "its_parts_by_ωB97M-V_kJ_per_mol": {"energy_in_a_vacuum": -125.7, "the_continuum": 104.5, "zero_point_energy": 21.8, "thermal_enthalpy": -13.5, "minus_T_times_entropy": 90.8}, "the_same_rise_by_the_structures'_B3LYP-D4_kJ_per_mol": 76.5}, "rates": [{"celsius": 25, "barrier_by_ωB97M-V_kJ_per_mol": 77.9, "log10_of_the_rate_per_second_with_1_mol_per_L_of_etchant": {"ωB97M-V": -0.9, "PBE0-D3(BJ)": 0.1, "r²SCAN-D4": 1.6, "LC-ωPBE-D3(BJ)": -2.8, "ωB97M-V in C-PCM": 2.2}, "log10_of_the_dilute_rate_constant_from_the_separate_reactants_by_ωB97M-V_L_per_mol_s": -0.9}, {"celsius": 80, "barrier_by_ωB97M-V_kJ_per_mol": 93.2, "log10_of_the_rate_per_second_with_1_mol_per_L_of_etchant": {"ωB97M-V": -0.9, "PBE0-D3(BJ)": -0.2, "r²SCAN-D4": 1.2, "LC-ωPBE-D3(BJ)": -2.5, "ωB97M-V in C-PCM": 1.6}}], "net_reaction": {"about": "That bond's reaction with the neutral reagent, between separate molecules in the continuum with no explicit water, each at 1 mol/L but for water, which is pure. Against eight measured equilibria, ωB97M-V's net reactions are 28 kJ/mol (109%) too favourable for the four in which HF replaces a borate's OH, and 6 (47%) off on average for the rest. Against the NBS tables (Wagman et al., J. Phys. Chem. Ref. Data 11, Suppl. 2, 1982), ωB97M-V in SMD hydrates a lone HF 14 kJ/mol (43%) too weakly, and a water 4 kJ/mol (16%) too strongly, which by itself makes the side with HF too high.", "smiles": "F + O[Si](O)(O[SiH3])O[SiH3] >> O[SiH3] + O[Si](O)(F)O[SiH3]", "free_energy_at_25_C_kJ_per_mol": {"ωB97M-V": -26.8, "PBE0-D3(BJ)": -24.6, "r²SCAN-D4": -29.7, "LC-ωPBE-D3(BJ)": -23.0, "CCSD(T)": -25.6, "ωB97M-V in C-PCM": -24.1}, "energy_without_thermal_terms_by_ωB97M-V_kJ_per_mol": -21.8}, "starts_in_the_search": 9289, "series": ["Si–OSiH₃, with OH or OSiH₃ on the centre, in which what changes is the number of OSiH₃ groups on the centre", "Si(OSiH₃)–OSiH₃, with OH or F on the centre, in which what changes is the number of F groups on the centre", "Si(OSiH₃)(OH)₂–OSiH₃ with each etchant"], "structures_ang": {"the separate cluster": ["O -2.441 0.734 0.450", "Si -0.810 0.674 0.385", "O -0.113 2.071 0.872", "O -0.294 0.429 -1.129", "Si 0.935 0.482 -2.228", "O -0.396 -0.566 1.340", "Si 0.429 -1.984 1.510", "H -2.897 1.464 0.005", "H -0.295 2.407 1.763", "H 0.892 1.777 -2.947", "H 2.237 0.339 -1.533", "H 0.745 -0.633 -3.183", "H 1.373 -1.848 2.644", "H 1.174 -2.278 0.263", "H -0.540 -3.069 1.789"], "the reactants' complex": ["O -0.062 1.485 0.540", "Si 0.812 0.269 1.189", "O 0.399 -1.204 0.636", "O 2.399 0.522 0.935", "Si 3.592 1.550 0.456", "O 0.503 0.283 2.784", "Si -0.427 -0.299 4.012", "F 0.929 -1.940 -1.673", "O -2.840 0.884 0.394", "O -1.660 -2.053 -2.191", "O 0.072 1.894 -2.044", "O -2.358 0.632 -2.389", "O -2.262 -1.855 0.609", "O 1.959 0.090 -2.891", "H 0.030 1.671 -0.449", "H 0.652 -1.500 -0.311", "H 4.626 1.603 1.515", "H 3.039 2.905 0.224", "H 4.192 1.037 -0.799", "H -1.771 0.324 3.963", "H -0.561 -1.771 3.895", "H 0.239 0.046 5.288", "H -2.783 -0.082 0.561", "H -1.920 1.193 0.537", "H -2.006 -2.147 -1.280", "H -0.676 -2.037 -2.062", "H -0.783 1.455 -2.280", "H 0.777 1.284 -2.378", "H -2.637 0.775 -1.456", "H -2.113 -0.325 -2.407", "H -2.521 -2.500 1.284", "H -1.293 -1.706 0.735", "H 2.845 0.237 -2.529", "H 1.611 -0.721 -2.420"], "saddle 1": ["O -0.046 -1.861 0.780", "Si 0.625 -0.384 1.146", "O -0.113 0.999 0.650", "O 2.251 -0.346 1.358", "Si 3.609 -0.505 0.440", "O 0.124 -0.360 2.739", "Si -0.591 0.674 3.782", "F 1.209 -0.562 -0.961", "O -2.913 0.690 0.355", "O -0.669 -1.363 -2.646", "O -0.140 2.318 -1.719", "O -2.387 0.801 -2.387", "O -2.791 -1.992 1.133", "O 2.029 1.002 -2.903", "H 0.156 -2.159 -0.120", "H 0.011 1.378 -0.257", "H 4.744 -0.453 1.398", "H 3.773 0.611 -0.520", "H 3.664 -1.806 -0.266", "H 0.116 1.980 3.828", "H -2.010 0.919 3.419", "H -0.549 0.063 5.134", "H -2.994 -0.251 0.637", "H -1.976 0.899 0.552", "H -0.271 -1.444 -3.525", "H 0.066 -1.061 -2.055", "H -0.943 1.859 -2.063", "H 0.606 1.977 -2.260", "H -1.838 -0.004 -2.537", "H -2.671 0.727 -1.445", "H -2.975 -2.118 2.076", "H -1.808 -2.019 1.061", "H 1.827 0.382 -2.156", "H 2.874 1.411 -2.665"], "intermediate 1": ["O -0.163 1.031 -0.678", "Si 0.065 -0.518 -1.276", "O -0.695 -1.826 -0.522", "O 0.957 -0.726 -2.680", "Si 0.628 -0.649 -4.286", "O 1.533 -0.781 -0.311", "Si 3.084 -0.859 -0.839", "F -1.373 -0.317 -2.210", "O 1.262 -0.707 2.363", "O -1.365 -0.400 3.254", "O -2.888 -0.951 0.979", "O -2.604 1.734 0.186", "O 1.113 2.007 1.602", "O -1.459 2.328 2.675", "H 0.425 1.318 0.059", "H -2.956 -0.018 0.679", "H 0.095 0.679 -4.678", "H 1.909 -0.873 -5.001", "H -0.333 -1.700 -4.705", "H 3.360 -2.069 -1.655", "H 3.494 0.343 -1.609", "H 3.941 -0.933 0.375", "H 1.933 -1.259 2.791", "H -0.115 -2.270 0.114", "H -1.928 -0.661 2.486", "H -0.444 -0.580 2.960", "H -3.116 2.241 -0.460", "H -2.172 -1.325 0.416", "H -1.732 1.527 -0.247", "H 1.376 -0.839 1.385", "H 0.242 2.237 2.004", "H 1.334 1.148 2.016", "H -1.454 1.390 2.986", "H -1.952 2.278 1.828"], "saddle 2": ["O -0.445 -1.633 -0.173", "Si -0.315 -0.528 -1.371", "O -0.880 0.988 -1.138", "O 0.888 -0.727 -2.451", "Si 1.264 -1.266 -3.960", "O 1.558 0.276 -0.034", "Si 3.013 0.299 -0.752", "F -1.583 -1.068 -2.273", "O 1.094 -1.126 2.066", "O -1.319 -0.615 3.344", "O -2.935 -1.497 1.206", "O -3.280 1.166 0.416", "O 0.433 2.432 0.797", "O -1.699 2.020 2.542", "H 0.134 -1.566 0.621", "H -3.179 -0.584 0.924", "H 0.483 -0.524 -4.980", "H 2.710 -1.033 -4.173", "H 0.969 -2.715 -4.074", "H 3.498 -1.052 -1.156", "H 3.066 1.171 -1.960", "H 4.042 0.840 0.191", "H 1.822 -1.726 2.283", "H -0.405 1.602 -0.532", "H -0.431 -0.812 2.970", "H -1.941 -0.991 2.679", "H -2.575 1.124 -0.263", "H -2.134 -1.687 0.674", "H -2.807 1.540 1.199", "H 1.426 -0.515 1.329", "H 0.937 3.230 0.583", "H 1.026 1.642 0.571", "H -0.906 2.219 1.996", "H -1.534 1.114 2.898"], "the products' complex": ["O -0.507 1.660 -1.565", "Si -0.139 0.132 -2.027", "O 0.458 -0.781 -0.879", "O -1.490 -0.469 -2.716", "Si -2.686 -1.592 -2.577", "O 2.137 0.120 0.788", "Si 3.700 -0.406 0.729", "F 0.910 0.263 -3.263", "O 0.272 -0.003 2.885", "O 0.896 -3.400 -1.250", "O -1.490 -1.126 1.039", "O -2.554 1.455 0.486", "O 1.063 2.667 0.357", "O -0.795 2.447 2.423", "H 0.096 2.086 -0.889", "H -1.991 -0.293 0.887", "H -3.232 -1.845 -3.930", "H -2.146 -2.852 -2.011", "H -3.761 -1.076 -1.696", "H 3.785 -1.868 0.983", "H 4.311 -0.124 -0.596", "H 4.448 0.319 1.783", "H 1.037 0.055 2.270", "H 1.464 -0.263 0.099", "H 0.022 -3.769 -1.440", "H 0.730 -2.426 -1.124", "H -2.050 1.887 1.211", "H -0.777 -1.086 0.354", "H -1.989 1.596 -0.300", "H -0.399 -0.488 2.346", "H 0.431 2.746 1.107", "H 1.576 1.854 0.569", "H -0.921 2.995 3.212", "H -0.409 1.585 2.735"]}, "run_times": ["search by a learned potential (OrbMol-v2) plus a model of solvation (34 atoms): 858 s on 32 vCPUs (Intel Xeon).", "convergence of saddles, with the descents to their ends, by B3LYP-D4 in C-PCM water, in PySCF, 2 runs (34 atoms): 964 to 1,131 s each on 16 vCPUs (AMD EPYC, Intel Xeon).", "relaxation of the lowest candidates by B3LYP-D4 in C-PCM water, in PySCF, 3 runs (34 atoms): 505 to 602 s each on 16 vCPUs (AMD EPYC).", "vibrations by B3LYP-D4 in C-PCM water, in PySCF, 5 runs (34 atoms): 1,056 to 1,293 s each on 32 vCPUs (AMD EPYC, Intel Xeon).", "search by a learned potential (OrbMol-v2) plus a model of solvation, 3 runs (11 to 19 atoms): 97 to 645 s each on 16 vCPUs (AMD EPYC).", "relaxation of the lowest candidates by B3LYP-D4 in C-PCM water, in PySCF, 5 runs (2 to 19 atoms): 12 to 315 s each on 4 vCPUs (AMD EPYC, Intel Xeon).", "vibrations by B3LYP-D4 in C-PCM water, in PySCF, 2 runs (15 to 19 atoms): 145 to 385 s each on 16 vCPUs (AMD EPYC).", "search by a learned potential (OrbMol-v2) plus a model of solvation, 2 runs (2 to 6 atoms): 11 to 18 s each on 4 vCPUs (AMD EPYC).", "vibrations by B3LYP-D4 in C-PCM water, in PySCF, 3 runs (2 to 11 atoms): 7 to 245 s each on 4 vCPUs (AMD EPYC).", "def2-TZVPD single points in PySCF, in four functionals in SMD water, and in ωB97M-V also in C-PCM and a vacuum, 5 runs (34 atoms): 1,120 to 1,312 s each on 8 vCPUs (AMD EPYC, Intel Xeon).", "def2-TZVPD single points in PySCF, in four functionals in SMD water, and in ωB97M-V also in C-PCM and a vacuum, 5 runs (2 to 19 atoms): 11 to 253 s each on 4 vCPUs (AMD EPYC)."]}